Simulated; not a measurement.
{"formula": "CoPd2Se2", "space_group": "Ibam", "property": "magnetocrystalline anisotropy and orbital moments", "method": {"name": "r²SCAN with spin–orbit coupling, in the projected form, by second variation, summed by tetrahedra", "program": "dft", "known_error": "On 20 ferromagnetic metals in our tests, given their measured structures and orders, it had the measured easy direction for 16 and the anisotropy constant within a factor of two for 10, but another order can reverse its sign. r²SCAN has no unique form for spins that can tilt. On 60 random magnets with small cells, in the DFT code but with smearing, older PAW data and coarser k-meshes, the spin–orbit part in its multicollinear form, which we trust less, differed from the projected form's by a median of 21%, and had the other sign for 6. In the projected form, second variation came within 10% of self-consistent runs for 56 of the 58 of those that had both."}, "notes": ["In the calculated order, spins are opposed in half of the Co–Co pairs at 2.50 Å. The real crystal's pattern can be another.", "The anisotropy is for 0 K, and includes the dipolar energy. We haven't tested the orbital moments against measurements.", "The remaining notes are on the crystal's structure and ground state.", "r²SCAN can give a metal moments that are too large, or that the real one lacks, and can choose the wrong order.", "r²SCAN puts the magnetic metals Cr, Fe and Co too low in energy beside many of their compounds, so this crystal's energy above the hull may be too high."], "caution": "The crystal's structure or ground state is in some doubt; see the notes after the results.", "values": {"anisotropy_constant_MJ_per_m3": 0.26, "anisotropy_energy_meV_per_magnetic_atom": 0.13, "easy_axis": "[−0.10 0.24 1]", "hard_axis": "[1 0.04 0.10]", "direction_is_clear_of_the_k_point_error": true, "orbital_moments_μB": {"spins along [−0.10 0.24 1]": {"Co": 0.051, "Pd": 0.003}, "spins along [0.04 −0.93 1]": {"Co": 0.04, "Pd": 0.003}}}, "structure": {"cell": {"a": 6.035, "b": 10.614, "c": 5}, "sites": [["Co", "4a", 0, 0, 0.25], ["Pd", "8j", 0.122, 0.3868, 0], ["Se", "8j", 0.2121, 0.141, 0]], "relaxed_in": "r²SCAN", "starting_structure": "a calculated one from the Materials Project"}, "ground_state": {"method": "r²SCAN", "program": "dft", "energy_above_hull_meV_per_atom": 62, "magnetic_order": "antiferromagnetic"}, "notes_on_the_results": {"notes": ["Spin–orbit coupling is added to the collinear state by second variation. In r²SCAN the spin moments within atomic spheres are Co ±1.05 μB.", "The easiest direction is [−0.10 0.24 1]. Spins along [0.04 −0.93 1] cost 0.132 meV per magnetic atom more, and along [1 0.04 0.10], the hardest, 0.252. The barrier between the first two is K = 0.264 MJ/m³, to within about 0.016 from the k-points and how they are summed. The order has less symmetry than the crystal, and this is for the domain whose spins are reversed by the shortest step along [1 1 −1] and kept by that along [111].", "In meV per magnetic atom, the energy along [0.04 −0.93 1] less that along [−0.10 0.24 1] is made of +0.117 from spin–orbit coupling in second variation with smearing, +0.016 from removing the smearing and +0.000 from the dipolar fields between the atoms (without a sample's shape). Half the change in each element's spin–orbit energy is Co +0.100, Pd −0.036, Se +0.053. That splits what two elements cause together equally between them, and would add up to the first part if second order were exact.", "Orbital moments are means over a site's atoms, projected on orthogonalised (Löwdin) atomic orbitals, in second variation, and positive where parallel to the atom's spin.", "The dipolar part is summed over the spin density of the run without spin–orbit coupling. It leaves out each atom's field on itself, taking an atom to be all the points that lie nearest to it.", "In its projected form, r²SCAN sees the spin density only along the direction that is being tested, so a tilt of the spins away from that direction has no exchange field.", "The finest k-mesh has 1,152 points. The directions' energies are summed on it by tetrahedra, which have no smearing but converge more slowly with the k-mesh. The density, the spin and orbital moments and the elements' shares have a Gaussian smearing of 0.1 eV. The PAW data and the cutoff, of 561 eV, are the defaults of the DFT code.", "The remaining notes are on the crystal's structure and ground state.", "A non-collinear magnetic order, of which none was calculated, is likely to be lower.", "In its magnetic order, a distortion shifts atoms by up to 0.01 Å, which is averaged out in the structure that is given."]}, "run_times": {"this_property": ["r²SCAN single point (20 atoms, 144 k-points, spin-polarised): 32 s on 16 vCPUs (Intel Xeon).", "NumPy and SciPy, dipolar sum over the spin density: 6 s on 16 vCPUs (Intel Xeon).", "r²SCAN single point with force-theorem magnetic anisotropy, continued from the converged state (20 atoms, 144 k-points, 1,152-point k-mesh for the non-self-consistent bands, spin-polarised): 14 min on 16 vCPUs (Intel Xeon).", "Together these used 4.0 vCPU-hours."]}}